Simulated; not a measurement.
{"formula": "NbTe2", "space_group": "P-6m2", "property": "band gap", "method": {"name": "HSE06, without phonons or spin–orbit coupling", "program": "dft", "known_error": "In our tests HSE06 left no gap in two magnets that are measured to have one of about 1 eV or more."}, "notes": ["The calculation keeps the crystal's symmetry, so it could miss a gap that needs orbitals or charges to order, or atoms to pair.", "Spin–orbit coupling, which is left out, can open a gap in a partly filled 4d or 5d shell.", "An atomic sphere holds only a third to three quarters of a 4d or 5d ion's spin.", "The remaining notes are on the crystal's structure and ground state.", "r²SCAN+rVV10 can give a metal moments that are too large, or that the real one lacks, and can choose the wrong order."], "caution": "The crystal's structure or ground state is in some doubt; see the notes after the results.", "structure": {"cell": {"a": 3.709, "c": 27.707}, "sites": [["Nb", "1a", 0, 0, 0], ["Nb", "1d", "1/3", "2/3", 0.5], ["Nb", "2g", 0, 0, 0.249], ["Te", "2g", 0, 0, 0.4343], ["Te", "2h", "1/3", "2/3", 0.0656], ["Te", "2i", "2/3", "1/3", 0.1838], ["Te", "2i", "2/3", "1/3", 0.315]], "relaxed_in": "r²SCAN+rVV10", "starting_structure": "a calculated one from the Open Quantum Materials Database"}, "values": {"band_gap_eV": 0.0, "sizes_of_the_largest_moments_within_atomic_spheres_μB": {"Nb": 0.7}}, "measured": ["Measured on NbTe2 (phase not stated): band gap 0 eV (metallic, no gap)."], "ground_state": {"method": "r²SCAN+rVV10", "program": "dft", "energy_above_hull_meV_per_atom": 0, "band_gap_eV": 0.0, "band_gap_with_spin_orbit_eV": 0.0, "magnetic_order": "ferrimagnetic", "kind_of_order_is_decided_in_this_method": false}, "notes_on_the_results": {"notes": ["Neither spin has a gap at the Fermi level in HSE06.", "The remaining notes are on the crystal's structure and ground state.", "The magnetic order is undecided, since the lowest states are too close to rank with confidence.", "Spin–orbit coupling takes the ground state's density of states at the Fermi level from 0.43 to 0.51 per eV per atom."]}, "run_times": {"this_property": ["HSE06 single point with band energies (12 atoms, 64 k-points, bands at 7 k-points, spin-polarised): 3.4 min on 16 vCPUs (Intel Xeon).", "HSE06 single point with band energies (12 atoms, 64 k-points, bands at 7 k-points, spin-polarised): 83 s on 32 vCPUs (Intel Xeon).", "PBEsol+U single point, 6 runs (12 atoms, 16 k-points, spin-polarised): 12 to 24 s each on 4 vCPUs (Intel Xeon), summing to 1.7 min.", "PBEsol+U search for the lowest filling of the orbitals (12 atoms, 16 k-points, spin-polarised, light settings): 50 s on 4 vCPUs (Intel Xeon).", "Together these used 1.8 vCPU-hours."]}}